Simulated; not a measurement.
{"formula": "SrMn2Sb2", "space_group": "P-3m1", "property": "refractive index and optical absorption", "method": {"name": "r²SCAN+rVV10 by independent particles, moved to HSE06's gap, without excitons, local fields, phonons or spin–orbit coupling", "program": "dft", "known_error": "We have no test on magnets, and in our tests on 54 other crystals with direct gaps over 1.2 eV, it missed the refractive index measured below the gap by 3% on average."}, "notes": ["In a magnet one shift for all transitions is crude, and those within an ion's own shell, which colour many such crystals, are missing. If p, d or f levels of Sb form a band edge, spin–orbit coupling mixes them, which can brighten a weak or forbidden transition, though not one that parity forbids.", "Spin–orbit coupling, which is left out, narrows the band gap by an estimated 0.13 eV, and may move the onsets by as much.", "HSE06 can hold up moments and open a false gap in a compound that is really a metal, as many with one d electron or a mixed valence are.", "The onsets share the error of HSE06's gap. We have no test on such magnets, and in our tests on 44 magnetic insulators of 3d metals HSE06 missed the measured gap by 0.7 eV on average.", "Coordinates of k are in the reciprocal axes of the conventional cell.", "The remaining notes are on the crystal's structure and ground state.", "Without a U, the gap in r²SCAN+rVV10 of a compound with moments on an open d shell can be several times too narrow.", "With spin–orbit coupling a gap in r²SCAN+rVV10 is usually too narrow, so it needn't be nearer the real one than the gap without.", "r²SCAN+rVV10 can choose the wrong magnetic order, or give one to a crystal that really has none."], "caution": "Some of these results are doubtful; see the notes after them.", "values": {"refractive_index_at_long_wavelengths": 3.03, "electronic_permittivity": 9.2, "refractive_index_at_589_nm": 3.85, "refractive_index_at_589_nm_by_polarisation": {"across c": 3.78, "along c": 3.99}, "birefringence_at_long_wavelengths": 0.077, "birefringence_at_589_nm": 0.213, "abbe_number": null, "onset_of_direct_absorption_at_1_per_μm_eV": 2.02, "onset_above_band_gap_eV": 1.15, "onset_of_direct_absorption_at_10_per_μm_eV": 2.27, "direct_absorption_at_589_nm_per_μm": 5.0, "efficiency_of_an_ideal_solar_cell_0.5_μm_thick_by_direct_absorption_percent": 7.1}, "structure": {"cell": {"a": 4.563, "c": 7.708}, "sites": [["Sr", "1a", 0, 0, 0], ["Mn", "2d", "1/3", "2/3", 0.3828], ["Sb", "2d", "1/3", "2/3", 0.7342]], "relaxed_in": "r²SCAN+rVV10", "starting_structure": "a calculated one from the Materials Project"}, "ground_state": {"method": "r²SCAN+rVV10", "program": "dft", "energy_above_hull_meV_per_atom": 0, "magnetic_order": "antiferromagnetic"}, "notes_on_the_results": {"notes": ["Every transition is moved up by 0.78 eV, which makes the least direct gap 2.02 eV, as in HSE06. The band gap in HSE06 is 0.87 eV, and without phonons nothing is absorbed between the two.", "The transition across r²SCAN+rVV10's least direct gap, at a point near k = (0.08, 0.01, 0.01), is weak: its Kane energy 2|p|²/m is 0.26 eV, as a mean over polarisations (0.38 across c and 0.00 along c). The first transition at that point whose mean Kane energy is 1 eV or more lies 0.94 eV higher.", "The polarisations' onsets lie close together: their spread, from where one reaches 1 per μm to where all do, is 0.06 eV.", "Up to 9 eV, the mean ε₂, smoothed, has a peak of 13 at 4.0 eV.", "Light of 589 nm lies above the direct gap, so the index there is the real part of a complex one, which we haven't tested and which can change fast with the wavelength. The mean index rises by 0.3614 from 656 to 486 nm, for an Abbe number of 7.9, which doesn't count, since the crystal absorbs at or near those wavelengths.", "Sunlight (AM1.5G) offers 52.1 mA/cm² above the band gap of 0.87 eV, of which a film 500 nm thick on a mirror, with no reflection at its front, absorbs 14.1 by direct transitions. With only the radiative loss of a perfect absorber with that gap, a film's efficiency would be 7.1%. With so indirect a gap a real film also absorbs with a phonon's help, as silicon does, and could be far more efficient."]}, "run_times": {"this_property": ["HSE06 single point with band energies (5 atoms, 75 k-points, bands at 4 k-points, spin-polarised): 28 s on 16 vCPUs (AMD EPYC).", "HSE06 single point (5 atoms, 75 k-points, spin-polarised): 39 s on 16 vCPUs (AMD EPYC).", "r²SCAN+rVV10 single point with independent-particle optics, 2 runs (5 atoms, 384 k-points, spin-polarised): 60 s (1 k-point for the optics, 24 empty bands) and 13 min (41 empty bands) on 4 vCPUs (AMD EPYC).", "Together these used 73 vCPU-minutes."]}}